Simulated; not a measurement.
{"formula": "BiCrO3", "space_group": "P2_1/c", "property": "magnetic ground state among collinear orders", "method": {"name": "r²SCAN+U (U = 1 eV on Cr)", "program": "dft", "known_error": "On oxides and halides with a U in our tests, it told rightly whether a magnet has a net moment or is an antiferromagnet in 158 of 184, missed measured ordered moments by 0.3 μB on average, and gave an order to 10 of 11 that really have none. Its competing phases and elements may have used any of our builds. Put on one zero, their energies agreed within 0.13 meV per atom in nine of ten, but about one magnetic run in fifty ended in another state."}, "notes": ["The moments are spins alone, and a site's is that within a sphere whose radius is about 0.4 of its atom's shortest bond.", "The values with spin–orbit coupling rest on a further run, with no atom moved and the spins started along c. All the others leave it out.", "In our tests on oxides, the gap in r²SCAN with a U missed measured ones by 0.5 eV on average, and was about as often too wide as too narrow.", "With spin–orbit coupling a gap in r²SCAN+U is usually too narrow, so it needn't be nearer the real one than the gap without."], "caution": "Some of these results are doubtful; see the notes after them.", "structure": {"cell": {"a": 7.147, "b": 5.035, "c": 7.182, "beta": 104.08}, "sites": [["Bi", "4e", 0.1535, 0.2646, 0.1553], ["Cr", "4e", 0.4251, 0.7531, 0.0571], ["O", "4e", 0.1691, 0.6188, 0.5473], ["O", "4e", 0.3114, 0.0936, 0.4403], ["O", "4e", 0.4388, 0.5667, 0.3117]], "relaxed_in": "r²SCAN+U (U = 1 eV on Cr)", "starting_structure": "a calculated one from the Alexandria database"}, "values": {"magnetic_order": "antiferromagnetic", "kind_of_order_is_decided_in_this_method": true, "net_moment_μB_per_formula_unit": 0.0, "site_moments_μB": {"Cr": [2.36, -2.36]}, "with_spin_orbit": {"sizes_of_spin_moments_μB": {"Cr": 2.36}}, "without_it_on_the_same_k_points": {"sizes_of_spin_moments_μB": {"Cr": 2.36}}, "list_of_orders": [{"order": "the ground state's order (spins opposed in all of the Cr–Cr pairs at 2.90 Å, all at 2.96 Å, none at 3.59 Å, all at 3.70 Å and all at 6.43 Å)", "energy_meV_per_magnetic_atom": -33}, {"order": "spins opposed in all of the Cr–Cr pairs at 2.90 Å, all at 2.96 Å, none at 3.59 Å, all at 3.70 Å and none at 6.43 Å", "energy_meV_per_magnetic_atom": -32}, {"order": "spins opposed in all of the Cr–Cr pairs at 2.90 Å, all at 2.96 Å, all at 3.59 Å, none at 3.70 Å and all at 6.43 Å", "energy_meV_per_magnetic_atom": -21}, {"order": "spins opposed in none of the Cr–Cr pairs at 2.90 Å, all at 2.96 Å, half at 3.59 Å, half at 3.70 Å and all at 6.43 Å", "energy_meV_per_magnetic_atom": -12.6}, {"order": "parallel spins", "energy_meV_per_magnetic_atom": 0}]}, "measured": ["Measured on BiCrO3 (C2/c): saturation moment per atom 0.01 μB (in a saturating field, approximate weak net moment of antiferromagnet, below 120 K)."], "ground_state": {"method": "r²SCAN+U", "program": "dft", "energy_above_hull_meV_per_atom": 42}, "notes_on_the_results": {"notes": ["By their coarse meshes of k-points, the list's energies can be several meV off.", "Another structure of this formula, one from the Materials Project in space group Pnma, lies 22 meV per atom below the crystal.", "Another structure of this formula, a measured one (COD 4004038) in space group C2/c, lies 22 meV per atom below the crystal.", "Spins are opposed in all of the Cr–Cr pairs at 2.90 Å and in all at 2.96 Å. The spins form alternating (010) layers, 2.5 Å apart.", "This is the lowest state found from 26 collinear starts. The list's distances and energies, per Cr, are from rougher runs with fewer k-points, on one structure close to the final one. With the two compared states relaxed and with the full k-points, this state lies 30 meV per Cr below parallel spins. The list leaves out further states, from −5.9 up."]}}